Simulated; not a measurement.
{"formula": "Zr2CoAg", "space_group": "P4/mmm", "property": "altermagnetism and spin splitting", "method": {"name": "r²SCAN", "program": "dft", "known_error": "Its classing of a given order agreed with a second analysis for all 137 antiferromagnets in our tests, so it is as sure as the calculated order and structure."}, "notes": ["The remaining notes are on the crystal's structure and ground state.", "r²SCAN puts the magnetic metals Cr, Fe and Co too low in energy beside many of their compounds, so one that has been made can seem unstable, most of all where that element is among its competing phases.", "r²SCAN can give a metal moments that are too large, or that the real one lacks, and can choose the wrong order."], "caution": "The crystal's structure or ground state is in some doubt; see the notes after the results.", "structure": {"cell": {"a": 3.175, "c": 7.262}, "sites": [["Zr", "2g", 0, 0, 0.2224], ["Co", "1c", 0.5, 0.5, 0], ["Ag", "1d", 0.5, 0.5, 0.5]], "relaxed_in": "r²SCAN", "starting_structure": "a calculated one from the Alexandria database"}, "values": {"is_altermagnet": false, "largest_spin_moment_within_a_sphere_μB": 1.58}, "ground_state": {"method": "r²SCAN", "program": "dft", "energy_above_hull_meV_per_atom": 80, "magnetic_order": "antiferromagnetic", "kind_of_order_is_decided_in_this_method": false}, "notes_on_the_results": {"notes": ["In the calculated order, spins are parallel out to 7.10 Å, and opposed in all of the Co–Co pairs at 7.26 Å and in all at 7.93 Å. The real crystal's pattern can be another.", "It isn't an altermagnet, since a translation takes one spin's atoms to the other's, which makes the two spins' bands the same at every k-point. None of the orders that were searched is one.", "The remaining notes are on the crystal's structure and ground state.", "The crystal's relaxation began in space group P2/m with 4 atoms in the primitive cell, and ended within 0.03 Å of the higher symmetry of space group P4/mmm.", "The magnetic order is undecided, since the lowest states are too close to rank with confidence."]}}